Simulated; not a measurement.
{"formula": "Ba3SrZn2W2O12", "space_group": "R3m", "property": "point defect", "of": {"defect": "N on O's site", "site": ["O", "9b", 0.1745, 0.8255, 0.0816]}, "method": {"name": "HSE06 supercell at one k-point, with the atoms held where r²SCAN left them after a search in PBEsol, and corrected for its size", "program": "VASP 6.6.1, with our DFT code for the band gap and the permittivities, and pydefect 0.10.1 for the correction"}, "notes": ["Only the nearest neighbours are listed, so longer bonds may be left out.", "In such a compound of W, HSE06's gap may be too wide as well as too narrow, and the levels' depths err with it.", "The remaining notes are on the crystal's structure and ground state.", "In a wide-gap oxide of Ti, V, Nb, Ta, Mo or W, the gap in r²SCAN is typically 0 to 15% below the measured edge of absorption, by our tests."], "caution": "Some of these results are doubtful; see the notes after them.", "values": {"host_band_gap_eV": 4.48, "stable_charges": null, "transition_levels": [{"charges": "+3/+2", "above_valence_band_eV": 1.15, "below_conduction_band_eV": 3.33}, {"charges": "+2/-1", "above_valence_band_eV": null, "below_conduction_band_eV": null}]}, "structure": {"cell": {"a": 5.716, "c": 27.984}, "sites": [["Ba", "3a", 0, 0, 0], ["Ba", "3a", 0, 0, 0.2499], ["Ba", "3a", 0, 0, 0.4997], ["Sr", "3a", 0, 0, 0.7498], ["Zn", "3a", 0, 0, 0.1246], ["Zn", "3a", 0, 0, 0.6251], ["W", "3a", 0, 0, 0.3756], ["W", "3a", 0, 0, 0.8739], ["O", "9b", 0.1576, 0.8424, 0.8339], ["O", "9b", 0.1599, 0.8401, 0.3362], ["O", "9b", 0.1745, 0.8255, 0.0816], ["O", "9b", 0.1748, 0.8252, 0.5806]], "relaxed_in": "r²SCAN", "starting_structure": "a calculated one from the Materials Project"}, "ground_state": {"method": "r²SCAN", "program": "our DFT code", "energy_above_hull_meV_per_atom": 6, "magnetic_order": "none"}, "notes_on_the_results": {"notes": ["Charges from +3 to −1 were calculated, in a supercell of 60 atoms whose images lie 9.9 Å apart. There, at one mean-value k-point, away from Γ, VASP relaxed 17 defect structures with PBEsol, and then, with r²SCAN, the best at each charge that the defect held. A relaxation stops, often at its first step in the second functional, once it is predicted to gain under 4 meV more in the first or 8 meV in the second, and that gain is counted. One that runs out of steps may have up to 50 meV left. The size correction (after Kumagai and Oba) uses a static permittivity of 34 to 36 by axis. Of three sites it is on the one that is lowest at a charge of −1, by 0.04 and 0.05 eV in PBEsol. Its other charges were started only there, and on another site its levels may differ. Of the four sites that O has, only three were calculated.", "VASP then ran HSE06 on five of the defect's structures and on the perfect cell, with the atoms held. Those are the states that were stable in r²SCAN or might become so, and the hybrid hasn't tested any other charge. The valence-band top is the perfect cell's highest level, moved by r²SCAN's step from its k-point to the true top, and the gap of 4.5 eV is HSE06's by our DFT code. These values leave out spin–orbit coupling, which narrows the ground state's gap by 0.09 eV.", "The study in r²SCAN has these doubts. The closed shell at a charge of +1 came out unstable beside a stable open one, from whose structure it wasn't started. So a lower form or spin of it may have been missed, and its energy and levels aren't settled. The hybrid ran only on its structures, so a level beside a charge of +1 isn't settled here either.", "As the Fermi level rises through the gap, the defect's charge seems to go from +3 to +2, then −1. (+3/+2) lies 1.15 eV above the valence-band top and 3.33 eV below the conduction-band bottom. (+2/−1) isn't settled, and came out 1.75 eV above the valence-band top and 2.73 eV below the conduction-band bottom. It takes more than one electron at once (negative U), and there the charge +1 lies 0.21 eV higher and 0 lies 0.23 eV higher.", "Counting from the valence-band top, the study from r²SCAN's energies, in the same gap, has (+3/+2) at 1.05 eV; (+2/−1) at 1.69 eV. Not all of that study's levels are settled.", "At a charge of −1, it has 1 W at 1.80 Å and 1 Zn at 2.03 Å, where O had 1 W at 1.92 Å and 1 Zn at 2.10 Å. At a charge of +2, with one unpaired electron and 58% of the atoms' spin on one N, it has 1 O at 1.36 Å and 1 W at 2.01 Å, where O had 1 W at 1.92 Å and 1 Zn at 2.10 Å (of which 1 Zn is now 3.31 Å away), and lies 1.5 Å off the site. At a charge of +3, it has 2 O at 1.38 to 1.57 Å and 1 W at 1.98 Å, where O had 1 W at 1.92 Å and 1 Zn at 2.10 Å (of which 1 Zn is now 3.46 Å away), and lies 1.6 Å off the site."], "on_the_method": {"known_error": "Only two deep acceptors' levels were checked, which were 0.06 and 0.13 eV deeper than measured."}}, "run_times": {"this_property": ["Our DFT code, r²SCAN single point (20 atoms, 32 k-points): 15 s on 4 vCPUs (Intel Xeon).", "Our DFT code, HSE06 single point with band energies (20 atoms, 25 k-points, bands at 3 k-points): 63 s on 16 vCPUs (AMD EPYC).", "Our DFT code, r²SCAN single point with band energies (20 atoms, 108 k-points, bands at 4 k-points): 24 s on 4 vCPUs (Intel Xeon).", "Our DFT code, r²SCAN DFPT Γ-point phonons, permittivity and Born charges with their ground state (20 atoms, 32 k-points, further k-points of its own for the field's response): 41 s on 16 vCPUs (AMD EPYC).", "pydefect, finite-size charge corrections, 22 runs: 1 to 5 s each on 4 vCPUs, summing to 57 s.", "Its runs, timed or not, include those on the perfect crystal, and the semilocal search for the defect's structures."]}}